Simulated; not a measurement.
{"formula": "NiNb3S6", "space_group": "P6_322", "property": "plasma frequency and Fermi velocity", "method": {"name": "r²SCAN", "program": "The DFT code and BoltzTraP2 26.3.1", "known_error": "In our tests on 28 metals, its plasma frequencies missed the measured ones by 13% in the median and were mostly too high, most of all in the magnets Fe and FeSn, at 1.7 and 2.6 times the measured."}, "notes": ["BoltzTraP2 interpolated the bands from 156 irreducible k-points. The sums over the Fermi surface are at 300 K, without spin–orbit coupling, averaged over magnetic domains. The plasma frequency is Drude's, unscreened. All electrons are taken to have one mean free path λ, which isn't calculated. Correlations that make electrons heavier are left out.", "These are the figures of the magnetic order that is given, and can change much with that order.", "The remaining notes are on the crystal's structure and ground state.", "Without a U, r²SCAN can turn an insulating sulfide or selenide with moments into a metal, as r²SCAN did GaV₄S₈ in our tests, though most such metals had no gap in HSE06 either.", "r²SCAN can give a metal moments that are too large, or that the real one lacks, and can choose the wrong order."], "values": {"plasma_frequency_eV": 1.74, "rms_fermi_velocity_1e5_m_per_s": 2.3, "resistivity_times_mean_free_path_1e-16_ohm_m2": 39.4, "lowest_plasma_frequency_eV": 0.59, "highest_plasma_frequency_eV": 2.09, "resistivity_times_mean_free_path_along_best_axis_1e-16_ohm_m2": 27.6, "resistivity_times_mean_free_path_along_worst_axis_1e-16_ohm_m2": 264}, "structure": {"cell": {"a": 5.801, "c": 11.974}, "sites": [["Ni", "2c", "1/3", "2/3", 0.25], ["Nb", "2a", 0, 0, 0], ["Nb", "4f", "1/3", "2/3", 0.5032], ["S", "12i", -0.0022, 0.3321, 0.6301]], "relaxed_in": "r²SCAN", "starting_structure": "a measured one from the Crystallography Open Database"}, "ground_state": {"method": "r²SCAN", "program": "dft", "energy_above_hull_meV_per_atom": 0, "magnetic_order": "antiferromagnetic"}, "notes_on_the_results": {"notes": ["The plasma frequency is 2.09 eV in the ab plane and 0.59 along c, with a root mean square of 1.74.", "The resistivity times λ is 27.6 × 10⁻¹⁶ Ω m² in the ab plane and 264 along c, with a harmonic mean of 39.4."]}, "run_times": {"this_property": ["r²SCAN single point with band energies, 7 runs (40 atoms, 250 k-points, spin-polarised): from 3.8 min (bands at 28 k-points) to 6.9 min (bands at 160 k-points) on 16 vCPUs (AMD EPYC), summing to 41 min.", "BoltzTraP2, band interpolation and Boltzmann transport, 3 runs (40 atoms): from 3 s (22 bands, 28 irreducible k-points) to 4 s (24 bands, 156 irreducible k-points) on 4 vCPUs, summing to 11 s.", "Together these used 11 vCPU-hours."]}}